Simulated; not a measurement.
{"formula": "Li2SrNpBr8", "space_group": "P-1", "property": "effective masses", "method": {"name": "r²SCAN+rVV10 without spin–orbit coupling or phonons, as the bare bands' conductivity masses, averaged over each edge's carriers at 300 K", "program": "The DFT code and BoltzTraP2 26.3.1"}, "notes": ["A carrier's mass is the harmonic mean over directions.", "The distance to the next band is the least at one k-point, among the states within 0.1 eV of the edge.", "A density-of-states mass is that of one band with both spins which would hold as many carriers.", "The moments are held in their order, which a real crystal may have lost at 300 K. Another order, even of nearly the same energy, can halve or double a heavy mass.", "Values are capped at 50 mₑ. A heavier mass is only rough, and the interpolation's noise can make it far too light.", "In reality an actinide's 5f bands are much changed by spin–orbit coupling and by correlation, which are left out, so the figures for any edge that is made of them are only a rough guide.", "Coordinates of k are in the reciprocal axes of the conventional cell.", "The remaining notes are on the crystal's structure and ground state.", "A partly filled 5f shell has several states in r²SCAN, and a calculation can end in one that is up to 0.1 eV per atom above the lowest, with another gap and another ranking of the magnetic orders.", "The ground state's moments on neptunium are the spins alone, without the orbital moments that spin–orbit coupling brings. The real moments on neptunium, and their order, may be quite different, or they may vanish.", "r²SCAN puts the filled 5f levels of neptunium too high and the empty ones too low, so the real gap may be much wider than r²SCAN's, as it was by 1.5 to 2 eV in our tests of three dioxides.", "r²SCAN+rVV10 can choose the wrong magnetic order, or give one to a crystal that really has none."], "caution": "Some of these results are doubtful; see the notes after them.", "structure": {"cell": {"a": 6.744, "b": 6.924, "c": 8.801, "alpha": 71.39, "beta": 89.98, "gamma": 78.92}, "sites": [["Li", "2i", 0.4634, 0.3502, 0.176], ["Sr", "1a", 0, 0, 0], ["Np", "1b", 0, 0, 0.5], ["Br", "2i", 0.0975, 0.268, 0.2045], ["Br", "2i", 0.1267, 0.2333, 0.6681], ["Br", "2i", 0.3767, 0.7532, 0.5413], ["Br", "2i", 0.4164, 0.7361, 0.0663]], "relaxed_in": "r²SCAN+rVV10", "starting_structure": "a calculated one from the Alexandria database"}, "values": {"electron_mass_mₑ": 16, "electron_masses_by_direction_mₑ": {"at 6° from the normal to the ab plane": 9.0, "at 12° from [1−10]": 17, "at 12° from [110]": "over 50"}, "electron_density_of_states_mass_mₑ": 9.7, "effective_density_of_conduction_states_at_300_K_per_cm3": 7.5e+20, "conduction_bottom_at": "zone-boundary point k = (0, 0, 0.5)", "distance_to_the_next_conduction_band_of_its_spin_eV": 0.01, "distance_to_the_conduction_bottom_of_the_other_spin_eV": 0.62, "hole_mass_mₑ": 11, "hole_masses_by_direction_mₑ": {"at 10° from [110]": 8.0, "at 22° from [1−10]": 12, "at 20° from the normal to the ab plane": 13}, "hole_density_of_states_mass_mₑ": 5.8, "effective_density_of_valence_states_at_300_K_per_cm3": 3.5e+20, "valence_top_at": "zone-boundary point k = (0, 0.5, 0)", "distance_to_the_next_valence_band_of_its_spin_eV": 0.04, "distance_to_the_valence_top_of_the_other_spin_eV": 0.28}, "ground_state": {"method": "r²SCAN+rVV10", "program": "dft", "energy_above_hull_meV_per_atom": 53, "magnetic_order": "ferromagnetic", "kind_of_order_is_decided_in_this_method": false}, "notes_on_the_results": {"notes": ["Electrons, whose edge lies at the zone-boundary point k = (0, 0, 0.5): 9.01 mₑ at 6° from the normal to the ab plane, 17.0 at 12° from [1−10] and 62 at 12° from [110], with a harmonic mean of 16.1. Their density-of-states mass, that of one band with both spins which would hold as many carriers as all their valleys do, is 9.65 mₑ. At the edge's own wavevector, the next band of its spin lies 0.14 eV higher. Among the states within 0.1 eV of the edge, that vertical distance falls to about 0.01 eV. The other spin's edge lies about 0.62 eV higher.", "HSE06 puts the conduction bottom at zone-boundary point k = (0, 0.5, 0.5), so the electrons' masses may differ from these.", "HSE06 puts the valence top at Γ, so the holes' masses may differ from these.", "The gap of these bands, 1.60 eV, is well under HSE06's, 2.86, so their edges may be other states than the real ones, or have other shapes.", "The remaining notes are on the crystal's structure and ground state.", "The magnetic order is undecided, since the lowest states are too close to rank with confidence."], "on_the_method": {"known_error": "We have no test on magnets or on bands as narrow as its electrons' and holes', whose masses depend strongly on the functional, and whose real carriers often hop as small polarons."}}, "run_times": {"this_property": ["r²SCAN+rVV10 single point with band energies, 4 runs (12 atoms, 120 k-points, spin-polarised): from 3.5 min (bands at 74 k-points) to 5.3 min (bands at 320 k-points) on 16 vCPUs (Intel Xeon), summing to 17 min.", "BoltzTraP2, band interpolation and Boltzmann transport (12 atoms, 11 bands, 342 irreducible k-points): 6 s on 4 vCPUs (AMD EPYC).", "Together these used 4.5 vCPU-hours."]}}